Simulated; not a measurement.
{"formula": "MgWO4", "space_group": "C2/c", "property": "relaxed structure and formation energy", "method": {"name": "r²SCAN", "program": "dft", "known_error": "On oxides and halides in our tests, it missed measured formation enthalpies by 0.07 eV per atom and volumes by 1% on average. Its competing phases and elements may have used any of our builds. Put on one zero, their energies agreed within 0.13 meV per atom in nine of ten, but about one magnetic run in fifty ended in another state."}, "notes": ["A learned potential took the relaxation's first steps, and DFT finished it. No distortion of lower symmetry was looked for, except any that an order of spins or orbitals brings, so the crystal may be unstable against one.", "The values with spin–orbit coupling rest on a further run, with no atom moved. All the others leave it out.", "The hull is built from a list of measured and predicted phases of these elements, in the same method. Most of those were relaxed by a learned potential and then loosely by DFT, which in a few left the potential's cell as it was.", "In our tests the cohesive energies of 22 transition metals missed by 0.4 eV per atom on average, and a compound carries its elements' errors in proportion.", "A label such as O1 counts that element's sites, in the structure's order.", "The formation energy is relative to hcp Mg, bcc W and O₂ molecules.", "In a wide-gap oxide of Ti, V, Nb, Ta, Mo or W, the gap in r²SCAN is typically 0 to 15% below the measured edge of absorption, by our tests."], "caution": "Some of these results are doubtful; see the notes after them.", "values": {"formation_energy_eV_per_atom": -2.562, "energy_above_hull_meV_per_atom": 92, "cohesive_energy_eV_per_atom": 6.07, "band_gap_eV": 4.07, "gap_is_direct": false, "least_direct_gap_eV": 4.18, "density_g_per_cm3": 6.62, "volume_Å3_per_atom": 11.37, "magnetic_order": "none", "formation_energy_with_spin_orbit_eV_per_atom": -2.553, "band_gap_with_spin_orbit_eV": 4.05, "least_direct_gap_with_spin_orbit_eV": 4.16, "dimensions_of_bonding": 3, "is_polar": false, "nearest_neighbours_Å": {"W–O": 1.78, "Mg–O": 1.99}, "neighbours": {"Mg": "6 O (2 at 1.99, 2 at 2.10 and 2 at 2.62 Å) [2 more O at 2.81 Å]", "W": "6 O (2 at 1.78, 2 at 1.90 and 2 at 2.16 Å) [WO₆ octahedron, uneven bonds, angles 73 to 108°]", "O1": "2 W at 1.90 and 2.16 Å and 1 Mg at 1.99 Å", "O2": "1 W at 1.78 Å and 2 Mg at 2.10 and 2.62 Å"}, "shortest_distances_of_other_pairs_Å": {"W–W": 3.27, "Mg–W": 3.38, "Mg–Mg": 3.74}, "lowest_mixture_of_other_formulas": [{"formula": "Mg3WO6", "space_group": "R-3", "share_of_atoms": 0.556, "formation_energy_eV_per_atom": -2.749, "structure_is_from": "Alexandria"}, {"formula": "WO3", "space_group": "Pbcn", "share_of_atoms": 0.444, "formation_energy_eV_per_atom": -2.313, "structure_is_from": "the Materials Project"}], "energy_above_that_mixture_meV_per_atom": -7}, "measured": ["Measured on MgWO4 (wolframite, monoclinic, P2/c): band gap 4.06 eV.", "Measured on MgWO4 (P2/c): band gap 4.95 eV (77 K, excitation threshold of thermally stimulated luminescence).", "Measured on MgWO4 (wolframite, P2/c): band gap 4.06 eV (direct, optical absorption).", "Measured on MgWO4 (monoclinic, P2/c): density 6.8 g/cm³.", "Measured on MgWO4 (P2/c): density 6.89 g/cm³.", "Measured on MgWO4 (P2/c): density 6841 kg/m³.", "Measured on MgWO4 (P2/c): formation enthalpy -1515.9 kJ/mol (298.15 K, emf).", "Measured on MgWO4 (P2/c): formation enthalpy -1516 kJ/mol (298 K).", "Measured on MgWO4 (P2/c): formation enthalpy -345.2 kcal/mol (298 K).", "Measured on MgWO4 (P2/c): optical gap 4.17 eV (at an unstated temperature, by ultraviolet–visible spectroscopy, on a sample made by solid-state reaction).", "Measured on MgWO4 (P2/c): volume 11.00 Å³/atom (diffraction).", "Measured on MgWO4 (P2/c): volume 10.98 Å³/atom (diffraction)."], "structure": {"cell": {"a": 10.778, "b": 5.69, "c": 4.845, "beta": 113.28}, "sites": [["Mg", "4c", 0.25, 0.25, 0], ["W", "4e", 0, 0.1932, 0.25], ["O", "8f", 0.1037, 0.0997, 0.653], ["O", "8f", 0.1249, 0.3759, 0.2068]], "relaxed_in": "r²SCAN", "before_relaxation": {"source": "a calculated one from the Open Quantum Materials Database", "space_group": "C2/c", "cell": {"a": 10.771, "b": 5.622, "c": 4.854, "beta": 113.3}, "sites": [["Mg", "4c", 0.25, 0.25, 0], ["W", "4e", 0, 0.1975, 0.25], ["O", "8f", 0.1038, 0.1004, 0.6548], ["O", "8f", 0.1277, 0.383, 0.2081]]}}, "notes_on_the_results": {"notes": ["In a separate calculation of its elastic constants at 0 K, a strain lowered the structure's energy, so it came out mechanically unstable. These values are for it undistorted.", "Through its 6 O, Mg shares corners with 4 Mg (Mg–O–Mg 104°) and 8 W. Through its 6 O, W shares edges with 2 W, and corners with 8 Mg.", "The crystal lies 92 meV per atom above another structure of this formula, a measured one (COD 9013903) in space group P2/c. That structure has a formation energy of −2.655 eV per atom and 10.9 Å³ per atom, and is listed with 12 atoms in its primitive cell. On its own mesh of k-points, that structure's gap is 3.8 eV in r²SCAN.", "No moments survive from a start with parallel spins.", "The band gap is indirect, from a point near k = (0.42, 0.03, −0.3) to the zone-boundary point k = (0.5, 0.5, 0). The least direct gap lies at a point near k = (0, 0.44, 0). Here k is in the reciprocal axes of the conventional cell."]}, "run_times": {"relaxation_and_ground_state": ["The learned potential PET-MAD, first guess at the structure, which DFT may not use (12 atoms): 13 s on 4 vCPUs (AMD EPYC).", "r²SCAN single point, 3 runs (12 atoms): from 7 s (48 k-points) to 15 s (300 k-points) on 4 vCPUs, summing to 32 s.", "r²SCAN relaxation (12 atoms, 72 k-points, 7 steps): 12 s on 4 vCPUs (AMD EPYC).", "r²SCAN single point with band energies (12 atoms, 72 k-points, bands at 144 k-points): 7 s on 16 vCPUs (AMD EPYC).", "r²SCAN single point with band energies (12 atoms, 72 k-points, bands at 30 k-points): 9 s on 4 vCPUs (AMD EPYC).", "r²SCAN+SOC single point with band energies (12 atoms, 48 k-points, bands at 14 k-points): 9 s on 16 vCPUs (AMD EPYC).", "Together these used 8.7 vCPU-minutes."]}}